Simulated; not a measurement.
{"formula": "Bi2NiO6", "space_group": "P4_2/mnm", "property": "surface energy and work function", "of": {"face": "(0 0 1)", "termination": "half a plane of NiO2, with BiO2 at 1.59 Å beneath it as cut"}, "method": {"name": "r²SCAN on a slab", "program": "dft", "known_error": "In our r²SCAN tests on four faces of Fe and Ni, work functions were 0.25 to 1.0 eV too low, and Fe's mean surface energy matched measurement; other magnets' are untested."}, "notes": ["The slab was started in the crystal's magnetic order, and no other was tried at the face.", "The surface stress is rough: in our test on one face of a metal, it went from 0.8 to 1.9 N/m with the mesh and the thickness.", "The moments are sizes, for each element's outermost atoms, however deep those lie. Each is within a sphere whose radius is about 0.4 of its atom's shortest bond, so a change in that bond at the face changes the value by that alone.", "The cut leaves half of one plane on each side, and a face that ends in a whole plane can have very different values.", "The cut breaks 8.6 Bi–O (2.13 Å) and 8.6 Ni–O (2.03 Å) bonds per nm², for the two new faces together.", "The slab's atoms weren't shaken in DFT, so any distortion that orders the orbitals at the face may have been missed. In our tests with a U on six faces whose ions have a choice of orbitals, shaking lowered two surface energies, by 12 and 23%.", "The slab is bare and stoichiometric. A learned potential (PET-OMat) chose its cut and starting positions, from which r²SCAN relaxed it. A reconstruction may have been missed, and no other thickness was tried.", "The values leave out spin–orbit coupling.", "The remaining notes are on the crystal's structure and ground state.", "Without a U, r²SCAN can turn an insulating oxide or halide with moments into a metal.", "r²SCAN can give a metal moments that are too large, or that the real one lacks, and can choose the wrong order."], "caution": "Some of these results are doubtful; see the notes after them.", "structure": {"cell": {"a": 4.818, "c": 9.725}, "sites": [["Bi", "4e", 0, 0, 0.3331], ["Ni", "2a", 0, 0, 0], ["O", "4f", 0.2975, 0.2975, 0], ["O", "8j", 0.3107, 0.3107, 0.3388]], "relaxed_in": "r²SCAN", "starting_structure": "a calculated one from the Materials Project", "slab": {"atoms": 72, "thickness_A": 19.4, "surface_cell": {"a": 4.82, "b": 9.64, "gamma": 90.0}}}, "values": {"surface_energy_J_per_m2": 1.21, "work_function_eV": 6.89, "tensile_surface_stress_averaged_over_directions_N_per_m": -0.8, "outer_atoms_move_out_from_slab_middle_A": {"Ni": -0.18, "O": {"least": 0.05, "greatest": 0.96}}, "moment_within_spheres_of_topmost_atoms_μB": {"Ni": 1.82}, "their_moment_within_spheres_in_the_crystal_μB": {"Ni": 1.59}}, "ground_state": {"method": "r²SCAN", "program": "dft", "energy_above_hull_meV_per_atom": 56, "magnetic_order": "antiferromagnetic"}, "notes_on_the_results": {"notes": ["Relaxing moves O atoms by up to 1.6 Å, so the values are of a face that has rearranged, and may no longer end as it was cut.", "The slab has a gap of 0.15 eV, at whose middle the Fermi level is taken.", "In r²SCAN+U (U = 2.4 eV on Ni) the crystal has a gap of 0.11 eV. Here it's relaxed and cut without the U, which our slabs keep only for closed shells, or for magnets with a clear gap. The slab's d or f electrons may still have settled in other orbitals than the crystal's, which isn't checked directly.", "Another cut of this face gives 1.26 J/m², as the mean of its two sides.", "The remaining notes are on the crystal's structure and ground state.", "Spin–orbit coupling takes the ground state's density of states at the Fermi level from 0.13 to 0.00 per eV per atom."]}, "run_times": {"this_property": ["The learned potential PET-OMat, first guess at the structure, which DFT may not use (36 atoms): 11 s on 4 vCPUs (AMD EPYC).", "The learned potential PET-OMat, screening and relaxations of candidate slabs, 6 runs: from 12 s (at most 96 atoms) to 6.7 min (at most 150 atoms, 6 faces) on 16 vCPUs (Intel Xeon), summing to 14 min.", "r²SCAN relaxation in a fixed cell, 4 runs (spin-polarised, cell with vacuum): from 5.4 min (108 atoms, 12 k-points, 8 steps) to 17 min (72 atoms, 32 k-points, 17 steps) on 16 vCPUs (AMD EPYC), summing to 35 min.", "r²SCAN single point, 2 runs (spin-polarised, cell with vacuum): 5.7 min (108 atoms, 24 k-points) and 6.0 min (72 atoms, 72 k-points) on 32 vCPUs (AMD EPYC).", "r²SCAN single point, 5 runs (spin-polarised): from 2.2 min (36 atoms, 504 k-points) to 7.4 min (72 atoms, 72 k-points, cell with vacuum) on 16 vCPUs (AMD EPYC), summing to 24 min.", "r²SCAN single point with band energies (72 atoms, 72 k-points, bands at 22 k-points, spin-polarised, cell with vacuum): 7.3 min on 32 vCPUs (AMD EPYC).", "Together these used 30 vCPU-hours.", "These runs were for 4 cuts of its faces together."]}}